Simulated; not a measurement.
{"formula": "Zn2Ge2AsP3", "space_group": "C2", "property": "Seebeck coefficient against doping and temperature", "of": {"carriers": "holes"}, "method": {"name": "Boltzmann equation at a constant relaxation time, on r²SCAN's bands with spin–orbit coupling", "program": "The DFT code and BoltzTraP2 26.3.1"}, "notes": ["BoltzTraP2 interpolated the bands from 595 k-points that symmetry leaves distinct, and misses further points near the edges by about 2 meV.", "Each mass is that of one parabolic band with as many holes and the same conductivity or Seebeck coefficient.", "The values without an axis are for grains of all orientations side by side. In so low a symmetry the axes are the conductivity's principal ones, which are found anew at each doping and temperature.", "While one sign of carrier conducts, the coefficient depends on how the relaxation time changes with energy, and not on its length. The second set of values has scattering in proportion to the density of states, which in doped crystals missed measurements by more, nearly always falling short, and sometimes had the wrong sign.", "Doping only moves the Fermi level in the static crystal's bands, which is crude at 10²¹ per cm³. Phonon drag and polarons are left out, and whether the crystal can be so doped or so heated isn't calculated.", "The remaining notes are on the crystal's structure and ground state.", "The gap in r²SCAN is typically 20 to 30% too narrow, by our tests."], "caution": "Some of these results are doubtful; see the notes after them.", "values": {"net_doping_per_cm3": [1e+18, 1e+19, 1e+20, 1e+21], "seebeck_coefficient_microvolt_per_K": {"300 K": [439, 261, 129, 41], "600 K": [589, 394, 217, 81], "900 K": [660, 464, 274, 115]}, "seebeck_coefficient_with_scattering_by_density_of_states_microvolt_per_K": {"300 K": [301, 133, 59, 20], "600 K": [457, 267, 124, 40], "900 K": [546, 352, 180, 60]}, "seebeck_coefficient_by_axis_microvolt_per_K": {"best conducting": {"300 K": [420, 250, 130, 40], "600 K": [584, 390, 216, 80], "900 K": [658, 462, 273, 115]}, "second": {"300 K": [450, 267, 127, 42], "600 K": [590, 394, 216, 81], "900 K": [660, 464, 274, 115]}, "third": {"300 K": [450, 268, 130, 42], "600 K": [594, 398, 218, 81], "900 K": [662, 466, 276, 115]}}, "conductivity_over_relaxation_time_1e18_per_ohm_m_s": {"300 K": [0.071, 0.68, 6.2, 58], "600 K": [0.063, 0.63, 6.1, 57], "900 K": [0.06, 0.6, 5.9, 55]}, "conductivity_over_relaxation_time_by_axis_1e18_per_ohm_m_s": {"best conducting": {"300 K": [0.082, 0.74, 6.5, 60], "600 K": [0.067, 0.66, 6.4, 59], "900 K": [0.063, 0.62, 6.2, 57]}, "second": {"300 K": [0.068, 0.67, 6.2, 58], "600 K": [0.063, 0.62, 6.1, 56], "900 K": [0.06, 0.59, 5.9, 54]}, "third": {"300 K": [0.064, 0.62, 5.9, 56], "600 K": [0.06, 0.6, 5.9, 55], "900 K": [0.058, 0.58, 5.7, 53]}}, "undoped_seebeck_coefficient_microvolt_per_K": {"900 K": -68}, "undoped_seebeck_coefficient_with_scattering_by_density_of_states_microvolt_per_K": {"900 K": 243}, "undoped_seebeck_coefficient_by_axis_microvolt_per_K": {"best conducting": {"900 K": -85}, "second": {"900 K": -48}, "third": {"900 K": -69}}, "undoped_conductivity_over_relaxation_time_1e18_per_ohm_m_s": {"900 K": 0.0037}, "undoped_conductivity_over_relaxation_time_by_axis_1e18_per_ohm_m_s": {"best conducting": {"900 K": 0.0039}, "second": {"900 K": 0.0035}, "third": {"900 K": 0.0035}}, "undoped_carriers_of_each_sign_per_cm3": {"900 K": 2.9e+16}, "fermi_level_below_the_valence_band_top_eV": {"300 K": [-0.05, 0.02, 0.11, 0.33], "600 K": [-0.19, -0.07, 0.07, 0.32], "900 K": [-0.35, -0.17, 0.02, 0.3]}, "conductivity_mass_in_electron_masses": {"300 K": [0.4, 0.42, 0.45, 0.48], "600 K": [0.45, 0.45, 0.46, 0.5], "900 K": [0.47, 0.47, 0.48, 0.52]}, "seebeck_mass_in_electron_masses": {"300 K": [0.65, 0.74, 1.1, 1.4], "600 K": [1.1, 1.1, 1.2, 1.4], "900 K": [1.2, 1.2, 1.3, 1.4]}, "highest_power_factor_over_relaxation_time_1e10_W_per_m_K2_s": {"300 K": 13, "600 K": 40, "900 K": 73}, "doping_at_that_power_factor_per_cm3": {"300 K": 4e+20, "600 K": 5e+20, "900 K": 8e+20}, "seebeck_coefficient_at_that_power_factor_microvolt_per_K": {"300 K": 75, "600 K": 114, "900 K": 130}, "with_a_coefficient_of_at_least_100_microvolt_per_K": {"highest_power_factor_over_relaxation_time_1e10_W_per_m_K2_s": {"300 K": 12}, "doping_at_that_power_factor_per_cm3": {"300 K": 2e+20}, "seebeck_coefficient_at_that_power_factor_microvolt_per_K": {"300 K": 100}}, "gap_of_these_bands_eV": 1.32}, "structure": {"cell": {"a": 12.142, "b": 5.493, "c": 5.511, "beta": 116.76}, "sites": [["Zn", "4c", 0.1291, 0, 0.8699], ["Ge", "4c", 0.1263, 0.5134, 0.381], ["As", "2a", 0, 0.2564, 0], ["P", "2b", 0, 0.7553, 0.5], ["P", "4c", 0.2501, 0.2594, 0.7441]], "relaxed_in": "r²SCAN", "starting_structure": "a calculated one from the Open Quantum Materials Database"}, "ground_state": {"method": "r²SCAN", "program": "dft", "energy_above_hull_meV_per_atom": 4, "magnetic_order": "none"}, "notes_on_the_results": {"notes": ["The bands have a gap of 1.32 eV, against a gap of 1.34 eV without spin–orbit coupling.", "Within 0.3 eV of their top, the valence bands have maxima at Γ (one valley), at Γ (one valley, 0.06 eV lower) and at Γ (one valley, 0.18 eV lower).", "The undoped values hang on the gap, and the coefficient above all on the assumption that electrons and holes have the same relaxation time. At 900 K the two sets disagree even in its sign, so the bands alone don't settle it. At 900 K they hold only for a perfect crystal, since a real one's defects can outnumber so few carriers. At 300 and 600 K the gap is too wide for the sums to give them.", "The highest power factor is sought among the dopings of 10¹⁷ to 10²¹ per cm³ that give the coefficient the carriers' own sign, and leave the Fermi level within 0.5 eV of the gap. At 300 K its coefficient is under 100 μV/K in size, so the carriers' own conduction of heat would leave a poor thermoelectric."], "on_the_method": {"known_error": "In our only tests with gaps over 1 eV in r²SCAN, on three oxides and TiCoSb, whose gaps reach 2.2 eV, it fell short of all 14 measured coefficients, typically by a third."}}, "run_times": {"this_property": ["r²SCAN+SOC single point with band energies, 3 runs (8 atoms, 60 k-points): from 22 s (bands at 72 k-points) to 66 s (bands at 299 k-points) on 16 vCPUs (AMD EPYC), summing to 2.3 min.", "BoltzTraP2, band interpolation and Boltzmann transport (8 atoms, 16 bands, 595 irreducible k-points): 13 s on 4 vCPUs (AMD EPYC).", "BoltzTraP2, band interpolation and search for valleys (8 atoms, 16 bands, 595 irreducible k-points): 9 s on 4 vCPUs (AMD EPYC).", "Together these used 39 vCPU-minutes."]}}